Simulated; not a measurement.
{"formula": "YAl7N8", "space_group": "Cm", "property": "point defect", "of": {"defect": "N vacancy", "site": ["N", "2a", 0.7011, 0, 0.0124]}, "method": {"name": "r²SCAN supercell at one k-point, searched from several starting structures in PBEsol, corrected for its size, and set against HSE06's band edges", "program": "VASP 6.6.1, with our DFT code for the band edges and the permittivity, and pydefect 0.10.1 for the correction", "known_error": "Seven anion vacancies' levels were 0.6 eV from measured ones on average; formation energies were 0.5 eV off for Schottky and Frenkel pairs, nearly all in halides, and a like calculation of neutral oxygen vacancies was 0.8 eV off."}, "notes": ["The remaining notes are on the crystal's structure and ground state.", "The gap in r²SCAN is typically 20 to 30% too narrow, by our tests."], "caution": "Some of these results are doubtful; see the notes after them.", "structure": {"cell": {"a": 10.182, "b": 6.377, "c": 7.505, "beta": 132.21}, "sites": [["Y", "2a", 0, 0, 0], ["Al", "2a", 0.0957, 0, 0.6747], ["Al", "2a", 0.5066, 0, 0.017], ["Al", "2a", 0.5782, 0, 0.6701], ["Al", "4b", 0.2526, 0.2555, 0.5069], ["Al", "4b", 0.3453, 0.2474, 0.1841], ["N", "2a", 0.219, 0, 0.0078], ["N", "2a", 0.285, 0, 0.6752], ["N", "2a", 0.7011, 0, 0.0124], ["N", "2a", 0.7467, 0, 0.6391], ["N", "4b", 0.0348, 0.2706, 0.1953], ["N", "4b", 0.4445, 0.2547, 0.5126]], "relaxed_in": "r²SCAN", "starting_structure": "an ordered model of a disordered alloy, made by putting other elements into a structure from the Materials Project or the Crystallography Open Database and relaxing it with the learned potential PET-OMat"}, "values": {"host_band_gap_eV": 4.53, "stable_charges": [3, 2, 1, 0, -1], "further_charges_may_be_stable": true, "transition_levels": [{"charges": "+3/+2", "above_valence_band_eV": 1.24, "below_conduction_band_eV": 3.29}, {"charges": "+2/+1", "above_valence_band_eV": 1.49, "below_conduction_band_eV": 3.04}, {"charges": "+1/0", "above_valence_band_eV": 4.0, "below_conduction_band_eV": 0.53}, {"charges": "0/-1", "above_valence_band_eV": 4.23, "below_conduction_band_eV": 0.3}], "formation_energy_with_fermi_level_at_valence_band_top_eV": {"+3": -3.82, "+2": -2.58, "+1": -1.09, "0": 2.91, "-1": 7.14, "-2": 11.84, "-3": 16.89}, "formation_energy_with_fermi_level_in_mid_gap_eV": 1.17, "growth_for_these_energies": {"favours_the_defect": "most", "chemical_potentials_from_elements_at_0_K_eV": {"N": -2.9}, "in_equilibrium_with": ["the phases into which the crystal would decompose, in its place", "solid AlN from the Materials Project", "solid YAl₂ from the Materials Project"]}, "opposite_growth": {"chemical_potentials_from_elements_at_0_K_eV": {"N": -1.03}, "in_equilibrium_with": ["the phases into which the crystal would decompose, in its place", "N₂ gas at 1000 K and 1 bar"], "adds_to_formation_energy_eV": 1.87}, "unpaired_electrons": {"+3": 0, "+2": 1, "+1": 0, "0": 1, "-1": 0}, "capture_of_a_carrier": {"charge_before": 2, "captures": "electron", "zero_phonon_line_eV": 3.03, "relaxation_energy_eV": 0.96, "mean_phonon_energy_meV": 57, "huang_rhys_factor": 16.8, "classical_barrier_to_nonradiative_capture_eV": 1.12, "emission_peak_if_radiative_eV": 2.08, "emission_width_at_300_K_eV": 0.62}}, "ground_state": {"method": "r²SCAN", "program": "our DFT code", "energy_above_hull_meV_per_atom": 152, "magnetic_order": "none"}, "notes_on_the_results": {"notes": ["Charges from +3 to −3 were calculated, in a supercell of 64 atoms whose images lie 9.8 Å apart. There, at one mean-value k-point, away from Γ, VASP relaxed 22 defect structures with PBEsol, and then, with r²SCAN, the best at each charge that the defect held. A relaxation stops, often at its first step in the second functional, once it is predicted to gain under 4 meV more in the first or 8 meV in the second, and that gain is counted. One that runs out of steps may have up to 50 meV left. The size correction (after Kumagai and Oba) uses a static permittivity of 8.8 to 10.2 by axis. Of three sites it is on the one that is lowest at a charge of +3, by 0.23 and 1.24 eV in PBEsol. Its other charges were started only there, and on another site its levels may differ. Of the six sites that N has, only three were calculated.", "Aligned by the mean electrostatic potential, HSE06's valence-band top lies 0.70 eV below r²SCAN's, and its conduction-band bottom 0.02 eV above r²SCAN's, whose gap is 3.80 eV with the supercell's settings. Unless it is said below, a deep level stays put while those edges move, so its depth changes by that edge's shift.", "At a charge of +3, its 4 nearest Al (at first 1.96 to 2.00 Å away) move by 0.5 to 0.8 Å outwards. At a charge of +2, with one unpaired electron, its 4 nearest Al (at first 1.96 to 2.00 Å away) move by 0.3 to 0.8 Å outwards. At a charge of +1, its 4 nearest Al (at first 1.96 to 2.00 Å away) move by 0.1 to 0.8 Å outwards. At a charge of 0, with one unpaired electron, its 4 nearest Al (at first 1.96 to 2.00 Å away) move by up to 0.7 Å outwards. At a charge of −1, its 4 nearest Al (at first 1.96 to 2.00 Å away) move by under 0.05 Å on average.", "These energies put the crystal 152 meV per atom above its competing phases of other formulas, so it is taken as level with them, which narrows the chemical potentials' range or fixes them.", "At a charge of +2 the defect can capture an electron from the conduction-band bottom, which frees 3.03 eV. The atoms then move, by 1.9 amu^½ Å in mass-weighted distance, and give 0.96 eV to phonons, so the emission peaks at 2.08 eV. Of that relaxation, 0.23 eV is the correction for the cell's size, mostly for the ions' polarisation beyond it. The motion and its forces are only those within the cell. By the forces that set off that motion, the phonons' mean energy is 57 meV, and so the Huang–Rhys factor is 17. That makes the band 0.55 eV wide at half its height in the cold, and 0.62 eV at 300 K. The two states' parabolas cross 1.1 eV up, which is the classical barrier to capture without light. Any error in HSE06's gap passes into these energies. Stiff modes rule the phonons' mean energy, so the Huang–Rhys factor is a lower bound. In our tests in GaN, this method's emission peaks were 0.15 to 0.9 eV too low.", "A separate search, for the crystal's doping limits or its neutral vacancies, which our DFT code relaxed from a learned potential's guesses, found this defect lower, with a formation energy at the valence-band top of −2.78 eV at a charge of +2, −1.55 eV at +1, 1.60 eV at 0, 5.51 eV at −1, 10.00 eV at −2 and 15.16 eV at −3, though perhaps on another site. So a stable charge or a level may be missing or wrong here.", "N₂ is taken as no richer than at 1000 K and 1 bar, and all else is at 0 K. With the Fermi level less than 1.29 eV above the valence-band top its energy is below zero, so it would form until it had pushed the Fermi level back. No growth is in equilibrium with so unstable a crystal. Its own atoms' chemical potentials are on average 0.15 eV higher than those that are used, and one element's may be several times that, which would shift the formation energies, but not the levels.", "The size correction reaches 2.0 eV, so the energy at a charge of +3 and −3 is less sure. The charge 0 is stable by only 0.11 eV, which is within this method's error, so it may not be stable at all. HSE06 often makes so wide a gap too narrow, by a few tenths of an eV or, in the widest, by over 2 eV, so levels may lie further from one edge or both than is given, and one just inside the true gap may be missed. The edges' error also passes into the formation energies of charged states, and of those with a shallow or localised carrier."]}, "run_times": {"this_property": ["Our DFT code, r²SCAN single point (16 atoms, 45 k-points): 6 s on 4 vCPUs (AMD EPYC).", "Our DFT code, HSE06 single point with band energies (16 atoms, 3×3×3 k-mesh, bands at 1 k-point): 25 s on 16 vCPUs (AMD EPYC).", "Our DFT code, r²SCAN single point with band energies (16 atoms, 108 k-points, bands at 4 k-points): 12 s on 4 vCPUs (AMD EPYC).", "Our DFT code, r²SCAN DFPT Γ-point phonons, permittivity and Born charges with their ground state (16 atoms, 45 k-points, 45-point k-mesh for the density and further k-points of its own for the field's response): 26 s on 16 vCPUs (AMD EPYC).", "pydefect, finite-size charge corrections, 27 runs: 2 to 3 s each on 4 vCPUs, summing to 55 s.", "Its runs, timed or not, include those on the perfect crystal, and any on an element, but not those behind its hull of competing phases."]}}